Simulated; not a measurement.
{"formula": "Ge2AsTe4", "space_group": "C2/m", "property": "surface energy and work function", "of": {"face": "(0 0 1)", "termination": "Te, with Ge at 1.11 Å beneath it as cut"}, "method": {"name": "r²SCAN+rVV10 on a slab", "program": "dft", "known_error": "In our r²SCAN tests, work functions were 0.2 eV too low on average and up to 0.7 (37 faces of 16 crystals), and five elements' mean surface energies within 21% of measurement; compounds' are untested."}, "notes": ["The surface stress is rough: in our test on one face of a metal, it went from 0.8 to 1.9 N/m with the mesh and the thickness.", "The cut breaks 12.9 Ge–Te (2.81 Å) bonds per nm², for the two new faces together.", "The slab is bare and stoichiometric. A learned potential (PET-OMat) chose its cut and starting positions, from which r²SCAN+rVV10 relaxed it. A reconstruction may have been missed, and no other thickness was tried.", "The values leave out spin–orbit coupling."], "caution": "Some of these results are doubtful; see the notes after them.", "values": {"surface_energy_J_per_m2": 0.36, "work_function_eV": 4.74, "tensile_surface_stress_averaged_over_directions_N_per_m": 0.9, "outer_atoms_move_out_from_slab_middle_A": {"Te": 0.25}}, "structure": {"cell": {"a": 15.563, "b": 3.984, "c": 7.045, "beta": 116.33}, "sites": [["Ge", "4i", 0.2548, 0, 0.2811], ["As", "2a", 0, 0, 0], ["Te", "4i", 0.1231, 0, 0.4567], ["Te", "4i", 0.3758, 0, 0.0424]], "relaxed_in": "r²SCAN+rVV10", "starting_structure": "a calculated one from the Alexandria database", "slab": {"atoms": 21, "thickness_A": 18.9, "surface_cell": {"a": 3.98, "b": 8.03, "gamma": 75.6}}}, "ground_state": {"method": "r²SCAN+rVV10", "program": "dft", "energy_above_hull_meV_per_atom": 81, "magnetic_order": "none"}, "notes_on_the_results": {"notes": ["The atoms of so soft a crystal can stay where the learned potential left them, with forces under the limit, so the outer atoms' moves are unsure.", "Another cut of this face gives 0.33 J/m², as the mean of its two sides."]}, "run_times": {"this_property": ["The learned potential PET-OMat, first guess at the structure, which DFT may not use (7 atoms): 8 s on 4 vCPUs (Intel Xeon).", "The learned potential PET-OMat, screening and relaxations of candidate slabs, 3 runs (at most 112 atoms): from 42 s (1 face) to 4.3 min (16 faces) on 16 vCPUs, summing to 6.3 min.", "r²SCAN+rVV10 relaxation in a fixed cell, 4 runs (cell with vacuum): from 49 s (28 atoms, 30 k-points, 5 steps) to 72 s (21 atoms, 50 k-points, 8 steps) on 16 vCPUs (AMD EPYC), summing to 4.1 min.", "r²SCAN+rVV10 single point, 7 runs: from 21 s (7 atoms, 1,078 k-points) to 63 s (14 atoms, 560 k-points) on 16 vCPUs (AMD EPYC), summing to 5.2 min.", "Together these used 4.1 vCPU-hours.", "These runs were for 4 cuts of its faces together."]}}